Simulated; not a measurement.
{"formula": "CaBi2O4", "space_group": "Imma", "property": "electric field gradients and quadrupole couplings", "method": {"name": "r²SCAN", "program": "dft", "known_error": "In our tests on 74 crystals, 83 quadrupole couplings of various elements lay typically 10% from the measured ones, and within 25% four times in five, though small ones can be far off."}, "notes": ["The gradients are for atoms at rest. Vzz is the tensor's principal value of largest size. A coupling is the size of eQVzz/h, for the isotope's tabulated quadrupole moment Q (Stone, IAEA, INDC(NDS)-0833, 2021, and for Bi arXiv:2503.19488). A site's number counts its element's sites in the structure's order. The gradients are calculated with harder PAW data than usual, which can change the gradients at elements other than Bi by about a tenth.", "Spin–orbit coupling is left out, which can move the gradients at and beside Bi. In our tests it moved some heavy elements' by next to nothing, and Bi's in Bi₂Se₃ by over half.", "The remaining notes are on the crystal's structure and ground state.", "The gap in r²SCAN is typically 20 to 30% too narrow, by our tests.", "With spin–orbit coupling a gap in r²SCAN is usually too narrow, so it needn't be nearer the real one than the gap without."], "caution": "Some of these results are doubtful; see the notes after them.", "values": {"sites": {"Ca": {"Vzz_1e21_V_per_m2": -0.71, "asymmetry": 0.79, "isotope": "43Ca", "quadrupole_coupling_size_MHz": 0.702, "highest_NQR_line_MHz": 0.14}, "Bi1": {"Vzz_1e21_V_per_m2": -10.1, "asymmetry": 0.65, "Vzz_axis": "at 41° to its shortest bond (to O)", "isotope": "209Bi", "quadrupole_coupling_size_MHz": 103, "highest_NQR_line_MHz": 16.6}, "Bi2": {"Vzz_1e21_V_per_m2": 11.7, "asymmetry": 0.79, "Vzz_axis": "along b", "isotope": "209Bi", "quadrupole_coupling_size_MHz": 120, "highest_NQR_line_MHz": 18.9}, "O1": {"Vzz_1e21_V_per_m2": -3.66, "asymmetry": 0.98, "isotope": "17O", "quadrupole_coupling_size_MHz": 2.27, "highest_NQR_line_MHz": 0.602}, "O2": {"Vzz_1e21_V_per_m2": 5.03, "asymmetry": 0.49, "isotope": "17O", "quadrupole_coupling_size_MHz": 3.11, "highest_NQR_line_MHz": 0.894}}}, "structure": {"cell": {"a": 6.867, "b": 7.062, "c": 9.791}, "sites": [["Ca", "4a", 0, 0, 0], ["Bi", "4c", 0.25, 0.25, 0.25], ["Bi", "4e", 0, 0.25, 0.6255], ["O", "8h", 0, 0.0168, 0.241], ["O", "8i", 0.2365, 0.25, 0.0076]], "relaxed_in": "r²SCAN", "starting_structure": "a calculated one from the Alexandria database"}, "ground_state": {"method": "r²SCAN", "program": "dft", "energy_above_hull_meV_per_atom": 119, "magnetic_order": "none"}, "notes_on_the_results": {"notes": ["By Löwdin's projections, Bi1's p orbital along the axis of Vzz holds 0.57 electrons, and the two across it 0.55 each on average; Bi2's p orbital along the axis of Vzz holds 0.56 electrons, and the two across it 0.56 each on average. These counts move charge from anions to cations, so they compare only between sites with like neighbours, and to about 0.03 electron. In our tests an imbalance of under 0.2 electron followed the gradient poorly.", "Where the asymmetry is near 1, Vzz's sign and axis say little.", "The remaining notes are on the crystal's structure and ground state.", "The crystal lies 119 meV per atom above another structure of this formula, one from the Materials Project in space group C2/c."]}, "run_times": {"this_property": ["r²SCAN single point with electric field gradients (14 atoms, 192 k-points, 800 eV cutoff): 52 s on 4 vCPUs (AMD EPYC).", "r²SCAN single point (14 atoms, 192 k-points): 23 s on 4 vCPUs (AMD EPYC).", "Together these used 5.0 vCPU-minutes."]}}